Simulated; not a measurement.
{"formula": "Rb4Ac3PuTe8", "space_group": "R-3m", "property": "relaxed structure and formation energy", "method": {"name": "r²SCAN+rVV10", "program": "dft", "known_error": "On compounds of Pa to Cm in our tests, with or without rVV10, it missed over 50 measured formation enthalpies by 0.07 to 0.08 eV per atom and 147 volumes by 2.2% on average."}, "notes": ["A learned potential took the relaxation's first steps, and DFT finished it. No distortion of lower symmetry was looked for, except any that an order of spins or orbitals brings, so the crystal may be unstable against one.", "The values with spin–orbit coupling rest on a further run, with no atom moved and the spins started along c. All the others leave it out. With Pa to Cm we haven't tested the coupling's effect on the formation energy against measurement, and it can differ much between functionals and between programs.", "The hull is built from a list of measured and predicted phases of these elements, in the same method. Most of those were relaxed by a learned potential and then loosely by DFT, which in a few left the potential's cell as it was.", "In our tests the cohesive energies of Th to Cm missed by up to 1 eV per atom.", "The density takes Pu's mass number as 244.", "A label such as Rb1 counts that element's sites, in the structure's order.", "The formation energy is relative to bcc Rb, fcc Ac, distorted δ-Pu (not its usual form, antiferromagnetic in r²SCAN+rVV10, unlike the real metal) and trigonal Te.", "Our list of phases has no other structure of this formula, so none was compared.", "A partly filled 5f shell has several states in r²SCAN, and a calculation can end in one that is up to 0.1 eV per atom above the lowest, with another gap and another ranking of the magnetic orders.", "The moments on plutonium are the spins alone, without the orbital moment, which opposes the spin and is usually as large or larger. The real moments on plutonium, and their order, may be quite different, or they may vanish. With five 5f electrons plutonium's real moment is about 1 μB at most, and with six it is zero, so a larger spin here doesn't mean a larger real moment.", "Actinium and plutonium have no stable isotopes, so this crystal is radioactive.", "With moments on an open 5f shell, the gap in r²SCAN+rVV10 was typically one to two thirds of HSE06's in our tests, both without spin–orbit coupling, which may narrow them.", "r²SCAN+rVV10 can choose the wrong magnetic order, or give one to a crystal that really has none."], "caution": "Some of these results are doubtful; see the notes after them.", "values": {"formation_energy_eV_per_atom": -1.679, "energy_above_hull_meV_per_atom": 6, "cohesive_energy_eV_per_atom": 4.09, "band_gap_eV": 0.9, "density_g_per_cm3": 5.67, "volume_Å3_per_atom": 41.9, "magnetic_order": "ferromagnetic", "kind_of_order_is_decided_in_this_method": false, "net_moment_μB_per_formula_unit": 5.0, "formation_energy_with_spin_orbit_eV_per_atom": -1.667, "band_gap_with_spin_orbit_eV": 0.8, "dimensions_of_bonding": 3, "is_polar": false, "nearest_neighbours_Å": {"Pu–Te": 3.21, "Ac–Te": 3.33, "Rb–Te": 3.64}, "neighbours": {"Rb1": "6 Te at 3.76 Å [RbTe₆ octahedron, angles 83 to 97°]", "Rb2": "6 Te (2 at 3.64 and 4 at 3.65 Å) [RbTe₆ octahedron, angles 79 to 101°]", "Ac": "6 Te at 3.33 Å [AcTe₆ octahedron, angles 84 to 96°]", "Pu": "6 Te at 3.21 Å [PuTe₆ octahedron]", "Te1": "3 Ac at 3.33 Å and 3 Rb at 3.64 Å", "Te2": "1 Pu at 3.21 Å, 2 Ac at 3.33 Å and 3 Rb (2 at 3.65 and 1 at 3.76 Å)"}, "lowest_mixture_of_other_formulas": [{"formula": "RbAcTe2", "space_group": "R-3m", "share_of_atoms": 0.75, "formation_energy_eV_per_atom": -1.763, "structure_is_by_analogy": true}, {"formula": "RbPuTe2", "space_group": "R-3m", "share_of_atoms": 0.25, "formation_energy_eV_per_atom": -1.453, "structure_is_by_analogy": true}], "energy_above_that_mixture_meV_per_atom": 6}, "structure": {"cell": {"a": 9.585, "c": 25.278}, "sites": [["Rb", "3a", 0, 0, 0], ["Rb", "9e", 0.5, 0, 0], ["Ac", "9d", 0.5, 0, 0.5], ["Pu", "3b", 0, 0, 0.5], ["Te", "6c", 0, 0, 0.2397], ["Te", "18h", 0.1608, 0.8392, 0.5705]], "relaxed_in": "r²SCAN+rVV10", "before_relaxation": {"source": "a calculated one from the Alexandria database", "space_group": "R-3m", "cell": {"a": 9.66, "c": 25.679}, "sites": [["Rb", "3a", 0, 0, 0], ["Rb", "9e", 0.5, 0, 0], ["Ac", "9d", 0.5, 0, 0.5], ["Pu", "3b", 0, 0, 0.5], ["Te", "6c", 0, 0, 0.2383], ["Te", "18h", 0.1606, 0.8394, 0.569]]}}, "notes_on_the_results": {"notes": ["Opposed spins lay about as low or lower in the rougher runs, and that order may not have been relaxed in the structure by which parallel spins then gained, so the kind of order isn't decided.", "Through its 6 Te, Ac shares edges with 4 Ac and 2 Pu. Through its 6 Te, Pu shares edges with 6 Ac. That count leaves out Rb.", "Whether the band gap is direct is left open, since the calculated cell is nearly 4 copies of a smaller one, whose bands it folds together."]}, "run_times": {"relaxation_and_ground_state": ["The learned potential PET-OMat, first guess at the structure, which DFT may not use (16 atoms): 9 s on 4 vCPUs (Intel Xeon).", "r²SCAN+rVV10 single point, 2 runs (16 atoms, spin-polarised): 3.0 min (25 k-points, light settings) and 5.8 min (16 k-points) on 4 vCPUs (Intel Xeon).", "r²SCAN+rVV10 single point, 17 runs (spin-polarised): from 38 s (16 atoms, 25 k-points, light settings) to 3.9 min (32 atoms, 18 k-points, light settings) on 16 vCPUs (Intel Xeon), summing to 33 min.", "r²SCAN+rVV10 relaxation, 6 runs (spin-polarised): from 4.6 min (16 atoms, 7×7×7 k-mesh, 2 steps) to 24 min (32 atoms, 18 k-points, 7 steps) on 16 vCPUs (Intel Xeon), summing to 68 min.", "r²SCAN+rVV10 single point with band energies, 3 runs (16 atoms, spin-polarised): from 2.4 min (72 k-points, bands at 38 k-points) to 4.4 min (72 k-points, bands at 85 k-points) on 16 vCPUs, summing to 9.4 min.", "r²SCAN+rVV10+SOC single point with band energies (16 atoms, 3×3×3 k-mesh, bands at 15 k-points): 18 min on 16 vCPUs (Intel Xeon).", "Together these used 35 vCPU-hours."]}}